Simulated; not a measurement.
{"formula": "WPt9In2", "space_group": "P4/mmm", "property": "orbital make-up of the electronic states", "method": {"name": "r²SCAN, with Löwdin's projections of the states", "program": "our DFT code", "known_error": "In our tests on 61 crystals, our DFT code and VASP agreed within 0.05 eV on a centre and 1 point on a share nine times in ten, but another choice of orbitals often changes a share by 10 to 60% of itself, and typically moves a centre by 0.1 eV, or by 0.3 for an early metal's d and 0.7 for a metal's p."}, "notes": ["Our DFT code projects the states on free atoms' orbitals, made orthogonal by Löwdin's method, and our own script averages over energy, so counts and shares are approximate.", "A shell's centre is the mean energy of the middle 80% of its filled states, over all its element's atoms, and its marks are the means around their 10% and 90% points. Its count includes its share of the bonds, so a formally empty shell has one too.", "Energies are from the Fermi level, and states are counted down to −12 eV, or −17 for W 5d, In 5s and In 5p. A shell may have gaps between its marks, so its centre is a mean and needn't be a level. Weight in a distant band can pull a mark far out, and the centre too.", "Densities of states are of both spins, and are converged to about 5%, except beside narrow peaks and in dips. Those at the Fermi level are averaged over about 0.1 eV, so beside a steep edge they take in its tail.", "The rest of the states lies in shells that aren't named, such as most elements' outer s, or in no orbital, as between the atoms. Most metals' empty p shells aren't projected on, so their neighbours' counts and shares take in part of that weight.", "These states are calculated without spin–orbit coupling, which would split In 5p, Pt 5d and W 5d."], "caution": "The crystal's structure or ground state is in some doubt; see the notes after the results.", "values": {"filled_shells": {"W 5d": {"electrons_per_atom": 4.7, "centre_eV": -4.24, "lower_mark_eV": -7.0, "upper_mark_eV": -1.0}, "Pt 5d": {"electrons_per_atom": 9.0, "centre_eV": -3.65, "lower_mark_eV": -6.3, "upper_mark_eV": -1.2}, "In 5s": {"electrons_per_atom": 1.2, "centre_eV": -6.66, "lower_mark_eV": -9.4, "upper_mark_eV": -1.1}, "In 5p": {"electrons_per_atom": 2.1, "centre_eV": -4.88, "lower_mark_eV": -7.9, "upper_mark_eV": -1.8}}, "states_at_the_fermi_level_per_eV_per_atom": 0.4, "mean_states_per_eV_per_atom_in_ranges_from_the_fermi_level": {"−1.5 to 0 eV": 0.7, "−0.3 to 0 eV": 0.46, "0 to 0.3 eV": 0.44, "0 to 1.5 eV": 0.61}, "shares_at_the_fermi_level_percent": {"Pt 5d": 67, "W 5d": 25, "In 5p": 4, "In 5s": 1, "the rest": 4}, "states_at_the_fermi_level_per_eV_per_atom_of_its_element": {"W 5d": 1.18, "Pt 5d": 0.36, "In 5s": 0.016, "In 5p": 0.095}}, "structure": {"cell": {"a": 3.988, "c": 11.996}, "sites": [["W", "1a", 0, 0, 0], ["Pt", "1c", 0.5, 0.5, 0], ["Pt", "2e", 0, 0.5, 0.5], ["Pt", "2h", 0.5, 0.5, 0.3283], ["Pt", "4i", 0, 0.5, 0.156], ["In", "2g", 0, 0, 0.3351]], "relaxed_in": "r²SCAN", "starting_structure": "a calculated one from the Alexandria database"}, "ground_state": {"method": "r²SCAN", "program": "our DFT code", "energy_above_hull_meV_per_atom": 0, "magnetic_order": "antiferromagnetic", "kind_of_order_is_decided_in_this_method": false}, "notes_on_the_results": {"notes": ["Within 1.5 eV of the Fermi level the density of states, per eV and atom and averaged over about 0.1 eV, is highest (1.10) at the lower end of that range. Within 1.5 eV of the Fermi level it is lowest (0.39) at −0.05 eV.", "The remaining notes are on the crystal's structure and ground state.", "The magnetic order is undecided, since the lowest states are too close to rank with confidence. DFT often gives a metal weak moments that the real one lacks, so this one's may not be real."]}, "run_times": {"this_property": ["Our DFT code, r²SCAN single point with density of states (24 atoms, 243 k-points, 867-point k-mesh for the density of states, spin-polarised): 89 s on 16 vCPUs (AMD EPYC)."]}}